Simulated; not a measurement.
{"formula": "Mn3(PO4)2", "space_group": "P2_1/c", "property": "vacancy", "of": {"defect": "P vacancy", "charge": 0}, "method": {"name": "r²SCAN+U (U = 1.7 eV on Mn) supercell, relaxed in a fixed cell", "program": "dft", "known_error": ""}, "notes": ["It is in a ferrimagnetic supercell of 104 atoms that repeats every 11.2 Å.", "No start put an electron or a hole on a chosen atom, so a lower state in which one is trapped may have been missed.", "In the compound the chemical potential of P is at most its element's, and wherever it is lower, the vacancy costs less by as much.", "Only the neutral defect was calculated, though in a crystal with a gap a charged one may cost less.", "The remaining notes are on the crystal's structure and ground state.", "In our tests on oxides of divalent Mn or Ni, the gap in r²SCAN with a U was mostly too narrow, by up to 1.8 eV.", "r²SCAN+U can choose the wrong magnetic order, or give one to a crystal that really has none."], "caution": "The crystal's structure or ground state is in some doubt; see the notes after the results.", "structure": {"cell": {"a": 5.254, "b": 6.685, "c": 9.979, "beta": 116.33}, "sites": [["Mn", "2a", 0, 0, 0], ["Mn", "4e", 0.2848, 0.1574, 0.3732], ["P", "4e", 0.3438, 0.6665, 0.3067], ["O", "4e", 0.1319, 0.7089, 0.1434], ["O", "4e", 0.2371, 0.0151, 0.8626], ["O", "4e", 0.3573, 0.1281, 0.1829], ["O", "4e", 0.3679, 0.6562, 0.9108]], "relaxed_in": "r²SCAN+U (U = 1.7 eV on Mn)", "starting_structure": "a measured one from the Crystallography Open Database"}, "values": {"formation_energy_with_its_atom_put_in_its_element_eV": 10.1, "the_same_with_no_atom_moved_eV": 15.71, "element_as": "black P (space group Cmce; measured enthalpies usually start from red P or else from white P, which lies higher)", "change_of_net_moment_muB": -1.0}, "ground_state": {"method": "r²SCAN+U", "program": "dft", "energy_above_hull_meV_per_atom": 0, "magnetic_order": "ferrimagnetic", "kind_of_order_is_decided_in_this_method": false}, "notes_on_the_results": {"notes": ["Relaxing moves the nearest atoms: 4 O by 0.12 to 0.43 Å outwards. The distances that shorten by 0.4 Å or more, to under 3.6 Å, are 1 Mn–O from 2.94 to 1.87 Å, 1 Mn–O from 3.16 to 1.89 Å, 1 Mn–O from 3.57 to 2.03 Å, 1 Mn–Mn from 3.50 to 2.89 Å, 1 Mn–Mn from 4.09 to 3.30 Å, 1 Mn–Mn from 4.43 to 3.36 Å and 13 more, which may include new bonds. Further out, 2 Mn move by 1.0 to 1.5 Å.", "The crystal's gap in r²SCAN+U is 3.54 eV, and the vacancy leaves 1.0 electrons in it, about 0.3 eV above the valence band, and 4.0 empty states in it, about 1.2 eV above the valence band, and 1.0 empty states in it, about 1.8 eV above the valence band. Further empty levels lie down to about 0.3 eV under the conduction band, and further filled levels lie up to about 0.2 eV above the valence band.", "One Mn lies 7.3 Å away, about as far as the supercell reaches, yet its bond to one O, which is 5.6 Å from the defect, goes from 2.20 to 2.44 Å. So the distortion may be that of the defect and its copies together, and a lone one's may differ. A learned potential (PET-OMat) gave DFT its first guess. It also pushed the atoms around this vacancy to look for other minima, and the lowest that it reached in that way led DFT to a higher form. From the undistorted crystal, DFT reached the same energy. Ten further starting structures for DFT had a new bond or two between the vacancy's anions, or one anion moved into the empty site. Those gave no clearly lower form. Also relaxed: the same site from a pushed guess, 0.85 eV higher (its largest move is Mn's 1.25 Å and its shortest new contact is O–O at 1.38 Å); the same site from a starting structure with bonded anions, 1.03 eV higher (its largest move is Mn's 1.19 Å, its shortest new contact is O–O at 1.40 Å and its highest filled level lies about 0.3 eV above the valence band); the same site from a starting structure with bonded anions, 1.10 eV higher (its largest move is O's 1.24 Å, its shortest new contact is O–O at 1.34 Å and its highest filled level lies about 0.5 eV above the valence band); the same site from a starting structure with bonded anions, 1.26 eV higher; the same site from a starting structure with bonded anions, 1.64 eV higher; the same site from a starting structure with an anion in the empty site, 2.11 eV higher; the same site from a starting structure with an anion in the empty site, 2.17 eV higher; the same site from a starting structure with bonded anions, 2.23 eV higher; the same site from a starting structure with an anion in the empty site, 2.34 eV higher; the same site from a starting structure with bonded anions, 2.37 eV higher.", "The remaining notes are on the crystal's structure and ground state.", "The magnetic order is undecided, since the lowest states are too close to rank with confidence.", "The gap depends on the order: in r²SCAN+U and on the same k-points, another state, with opposed spins and no net moment, has a gap that is 0.24 eV wider."]}, "run_times": {"this_property": ["The learned potential PET-OMat, relaxations of a supercell with a vacancy (103 atoms, 1 defect position): 3.0 min on 16 vCPUs (AMD EPYC).", "r²SCAN+U relaxation in a fixed cell, 14 runs (9 k-points, spin-polarised): from 68 s (104 atoms, 6 steps) to 15 min (103 atoms, 25 steps) on 16 vCPUs, summing to 1.7 h.", "r²SCAN+U single point, 2 runs (26 atoms, spin-polarised): 31 s (64 k-points) and 59 s (36 k-points) on 4 vCPUs.", "r²SCAN+U single point, 2 runs (103 atoms, spin-polarised): 2.1 min (9 k-points) and 3.1 min (16 k-points) on 16 vCPUs (Intel Xeon).", "Together these used 30 vCPU-hours.", "Its runs, timed or not, include those on the perfect crystal, but not any shared ones behind its element's energy."]}}